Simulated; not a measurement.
{"formula": "SrRhAsF", "space_group": "P4/nmm", "property": "a calculation that gave no result", "of": {"calculation": "magnetocrystalline anisotropy", "settings": {"functional": "r2SCAN", "self-consistent": false}}, "method": {"name": "magnetocrystalline anisotropy, for the crystal as relaxed in r²SCAN", "program": "dft"}, "caution": "The crystal's structure or ground state is in some doubt; see the notes after the results.", "structure": {"origin_choice": 2, "cell": {"a": 4.14, "c": 8.591}, "sites": [["Sr", "2c", 0.25, 0.25, 0.34], ["Rh", "2a", 0.75, 0.25, 0], ["As", "2c", 0.25, 0.25, 0.8482], ["F", "2b", 0.75, 0.25, 0.5]], "relaxed_in": "r²SCAN", "starting_structure": "a calculated one from the Alexandria database"}, "ground_state": {"method": "r²SCAN", "program": "dft", "energy_above_hull_meV_per_atom": 0, "magnetic_order": "ferromagnetic", "kind_of_order_is_decided_in_this_method": false}, "notes_on_the_results": {"notes": ["The anisotropy is not settled, since the spins' response to spin–orbit coupling could not be solved.", "The remaining notes are on the crystal's structure and ground state.", "The magnetic order is undecided, since the lowest states are too close to rank with confidence. DFT often gives a metal weak moments that the real one lacks, so this one's may not be real."]}, "run_times": {"this_calculation": ["r²SCAN single point with force-theorem magnetic anisotropy, stopped by an error (8 atoms, 405 k-points, spin-polarised): 34 s on 16 vCPUs (Intel Xeon)."]}}